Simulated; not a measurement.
{"formula": "Sr2Au9Al3", "space_group": "C2/c", "property": "orbital make-up of the electronic states", "method": {"name": "r²SCAN, with Löwdin's projections of the states", "program": "our DFT code", "known_error": "In our tests on 61 crystals, our DFT code and VASP agreed within 0.05 eV on a centre and 1 point on a share nine times in ten, but another choice of orbitals often changes a share by 10 to 60% of itself, and typically moves a centre by 0.1 eV, or by 0.3 for an early metal's d and 0.7 for a metal's p."}, "notes": ["Our DFT code projects the states on free atoms' orbitals, made orthogonal by Löwdin's method, and our own script averages over energy, so counts and shares are approximate.", "A shell's centre is the mean energy of the middle 80% of its filled states, over all its element's atoms, and its marks are the means around their 10% and 90% points. Its count includes its share of the bonds, so a formally empty shell has one too.", "Energies are from the Fermi level, and states are counted down to −12 eV, or −17 for Al 3p. A shell may have gaps between its marks, so its centre is a mean and needn't be a level. Weight in a distant band can pull a mark far out, and the centre too.", "Densities of states are of both spins, and are converged to about 5%, except beside narrow peaks and in dips. Those at the Fermi level are averaged over about 0.1 eV, so beside a steep edge they take in its tail.", "The rest of the states lies in shells that aren't named, such as most elements' outer s, or in no orbital, as between the atoms. Most metals' empty p shells aren't projected on, so their neighbours' counts and shares take in part of that weight.", "The empty d shell of Sr is projected on for the shares, and not for the counts.", "The d shell of Sr is wide enough to take in part of the neighbours' states, so its weight at the Fermi level can be too high.", "These states are calculated without spin–orbit coupling, which would split Au 5d."], "structure": {"cell": {"a": 13.717, "b": 7.895, "c": 11.116, "beta": 113.92}, "sites": [["Sr", "8f", 0.1676, 0.0824, 0.2493], ["Au", "4e", 0, 0.3608, 0.25], ["Au", "8f", 0.0644, 0.0911, 0.941], ["Au", "8f", 0.1028, 0.4185, 0.0689], ["Au", "8f", 0.1071, 0.3078, 0.7464], ["Au", "8f", 0.2265, 0.4217, 0.4438], ["Al", "4c", 0.25, 0.25, 0], ["Al", "8f", 0.0861, 0.2393, 0.4983]], "relaxed_in": "r²SCAN", "starting_structure": "a calculated one from the Alexandria database"}, "values": {"filled_shells": {"Au 5d": {"electrons_per_atom": 9.7, "centre_eV": -4.88, "lower_mark_eV": -6.4, "upper_mark_eV": -3.4}, "Al 3p": {"electrons_per_atom": 2.6, "centre_eV": -3.85, "lower_mark_eV": -7.1, "upper_mark_eV": -0.5}}, "states_at_the_fermi_level_per_eV_per_atom": 0.34, "mean_states_per_eV_per_atom_in_ranges_from_the_fermi_level": {"−1.5 to 0 eV": 0.3, "−0.3 to 0 eV": 0.3, "0 to 0.3 eV": 0.36, "0 to 1.5 eV": 0.33}, "shares_at_the_fermi_level_percent": {"Al 3p": 32, "Au 5d": 17, "Sr 4d": 16, "the rest": 35}, "states_at_the_fermi_level_per_eV_per_atom_of_its_element": {"Sr 4d": 0.39, "Au 5d": 0.09, "Al 3p": 0.51}}, "ground_state": {"method": "r²SCAN", "program": "our DFT code", "energy_above_hull_meV_per_atom": 2, "magnetic_order": "none"}, "notes_on_the_results": {"notes": ["Within 1.5 eV of the Fermi level the density of states, per eV and atom and averaged over about 0.1 eV, is highest (0.37) at +0.15 eV. Within 1.5 eV of the Fermi level it is lowest (0.27) at −0.80 eV."]}, "run_times": {"this_property": ["Our DFT code, r²SCAN single point with density of states, 2 runs (28 atoms, 144 k-points, 847-point k-mesh for the density of states): 2.5 to 8.7 min each on 16 vCPUs.", "Of these, the runs added for the analysis of the shells (methods run: r²SCAN) used 41 vCPU-minutes.", "Of these, the runs added for the analysis of the Fermi level (methods run: r²SCAN) used 2.3 vCPU-hours.", "A calculation may also rest on runs that weren't added for it."]}}